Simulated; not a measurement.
{"formula": "PdCr(NH3)4O4", "space_group": "I4_1/amd", "property": "effective masses", "method": {"name": "r²SCAN+rVV10 without spin–orbit coupling or phonons, as the bare bands' conductivity masses, averaged over each edge's carriers at 300 K", "program": "The DFT code and BoltzTraP2 26.3.1"}, "notes": ["A carrier's mass is the harmonic mean over directions.", "The distance to the next band is the least at one k-point, among the states within 0.1 eV of the edge.", "A density-of-states mass gives the effective density of states at 300 K, and can lie under the conductivity mass where a band isn't parabolic.", "Coordinates of k are in the reciprocal axes of the conventional cell.", "The remaining notes are on the crystal's structure and ground state.", "In a chromate or an alkali metal's vanadate, the gap in r²SCAN+rVV10 can be too wide, as four were by 15 to 23% in our tests."], "caution": "Some of these results are doubtful; see the notes after them.", "structure": {"origin_choice": 2, "cell": {"a": 7.256, "c": 15.15}, "sites": [["Pd", "4a", 0, 0.75, 0.125], ["Cr", "4b", 0, 0.25, 0.375], ["O", "16h", 0, 0.0646, 0.3127], ["N", "16h", 0, 0.031, 0.1265], ["H", "16h", 0, 0.0674, 0.1922], ["H", "32i", 0.1142, 0.0889, 0.0977]], "relaxed_in": "r²SCAN+rVV10", "starting_structure": "a measured one from the Crystallography Open Database"}, "values": {"electron_mass_mₑ": 12, "electron_masses_by_direction_mₑ": {"in the ab plane": 9.4, "along c": 21}, "electron_density_of_states_mass_mₑ": 11, "effective_density_of_conduction_states_at_300_K_per_cm3": 8.9e+20, "conduction_bottom_at": "near k = (0, 0, 0.55)", "distance_to_the_next_conduction_band_eV": 0.0, "hole_mass_mₑ": 50, "hole_density_of_states_mass_mₑ": 30, "effective_density_of_valence_states_at_300_K_per_cm3": 4.1e+21, "valence_top_at": "near k = (0.33, 0.33, 0)", "distance_to_the_next_valence_band_eV": 0.0}, "ground_state": {"method": "r²SCAN+rVV10", "program": "dft", "energy_above_hull_meV_per_atom": 60, "magnetic_order": "none"}, "notes_on_the_results": {"notes": ["HSE06 puts the valence top at zone-boundary point k = (0.5, 0.5, 0.5), so the holes' masses may differ from these."], "on_the_method": {"known_error": "We have no test on crystals of molecules or on bands as narrow as its electrons' and holes', whose masses depend strongly on the functional, and whose real carriers often hop as small polarons."}}, "run_times": {"this_property": ["r²SCAN+rVV10 single point with band energies, 5 runs (44 atoms, 32 k-points): from 7 s (bands at 8 k-points) to 57 s (bands at 320 k-points) on 16 vCPUs (AMD EPYC), summing to 2.4 min.", "r²SCAN+rVV10 single point with band energies (44 atoms, 32 k-points, bands at 2 k-points): 16 s on 4 vCPUs (AMD EPYC).", "BoltzTraP2, band interpolation and Boltzmann transport (44 atoms, 10 bands, 111 irreducible k-points): 5 s on 4 vCPUs (AMD EPYC).", "Together these used 39 vCPU-minutes."]}}